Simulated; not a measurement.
{"formula": "(C6H8N4)Cl2", "space_group": "C2/m", "property": "band gap", "method": {"name": "HSE06, without phonons or spin–orbit coupling, but for the values that name the coupling", "program": "dft", "known_error": ""}, "notes": ["Coordinates of k are in the reciprocal axes of the conventional cell."], "structure": {"cell": {"a": 9.283, "b": 10.131, "c": 4.745, "beta": 100.19}, "sites": [["C", "4g", 0, 0.0704, 0], ["C", "8j", 0.048, 0.2776, 0.9065], ["H", "8j", 0.097, 0.3575, 0.8059], ["H", "8j", 0.1481, 0.113, 0.7237], ["N", "8j", 0.0762, 0.1483, 0.8522], ["Cl", "4i", 0.2747, 0, 0.5098]], "relaxed_in": "r²SCAN+rVV10", "starting_structure": "a measured one from the Crystallography Open Database"}, "values": {"band_gap_eV": 3.64, "gap_type": "indirect", "valence_top_at": "zone-boundary point k = (0, 1, 0)", "conduction_bottom_at": "zone-boundary point k = (0, 0, 0.5)", "least_direct_gap_eV": 3.71, "least_direct_gap_at": "zone-boundary point k = (0, 0, 0.5)", "band_gap_with_spin_orbit_eV": 3.64}, "ground_state": {"method": "r²SCAN+rVV10", "program": "dft", "energy_above_hull_meV_per_atom": 184, "band_gap_eV": 2.9, "magnetic_order": "none"}, "notes_on_the_results": {"notes": ["Spin–orbit coupling doesn't change the gap in r²SCAN on this structure, and so is taken not to change HSE06's.", "The remaining notes are on the crystal's structure and ground state.", "Its volume ends 5% smaller than in the measured structure from which it began. The calculation leaves out thermal and zero-point expansion."]}, "run_times": {"this_property": ["HSE06 single point with band energies (20 atoms, 48 k-points, bands at 5 k-points): 12 s on 16 vCPUs (AMD EPYC).", "r²SCAN single point (20 atoms, 48 k-points): 7 s on 4 vCPUs (AMD EPYC).", "r²SCAN single point (20 atoms, 196 k-points): 8 s on 16 vCPUs (AMD EPYC).", "r²SCAN single point with band energies, 2 runs (20 atoms, 48 k-points): 7 s (bands at 85 k-points) and 7 s (bands at 37 k-points) on 16 vCPUs (AMD EPYC).", "r²SCAN single point with band energies (20 atoms, 48 k-points, bands at 11 k-points): 6 s on 4 vCPUs (AMD EPYC).", "r²SCAN+SOC single point with band energies (20 atoms, 48 k-points, with a search for the band edges over many further k-points): 11 s on 16 vCPUs (AMD EPYC).", "Together these used 13 vCPU-minutes.", "Of these, the runs added for a study of the band edges with spin–orbit coupling (methods run: r²SCAN, r²SCAN+SOC) used 9.7 vCPU-minutes.", "A calculation may also rest on runs that weren't added for it."]}}